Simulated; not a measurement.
{"formula": "Hf4Co5Zn", "space_group": "P4/mmm", "property": "orbital make-up of the electronic states", "method": {"name": "r²SCAN, with Löwdin's projections of the states", "program": "our DFT code", "known_error": "In our tests on 61 crystals, our DFT code and VASP agreed within 0.05 eV on a centre and 1 point on a share nine times in ten, but another choice of orbitals often changes a share by 10 to 60% of itself, and typically moves a centre by 0.1 eV, or by 0.3 for an early metal's d and 0.7 for a metal's p."}, "notes": ["Our DFT code projects the states on free atoms' orbitals, made orthogonal by Löwdin's method, and our own script averages over energy, so counts and shares are approximate.", "A shell's centre is the mean energy of the middle 80% of its filled states, over all its element's atoms, and its marks are the means around their 10% and 90% points. Its count includes its share of the bonds, so a formally empty shell has one too.", "In our tests against measurement (in arXiv:1505.05245 and arXiv:2007.11150), r²SCAN put the d states of Zn and Cd 1.6 to 3.2 eV too high.", "Energies are from the Fermi level, and states are counted down to −12 eV, or −17 for Hf 5d and Zn 3d. A shell may have gaps between its marks, so its centre is a mean and needn't be a level. Weight in a distant band can pull a mark far out, and the centre too.", "Densities of states are of both spins, and are converged to about 5%, except beside narrow peaks and in dips. Those at the Fermi level are averaged over about 0.1 eV, so beside a steep edge they take in its tail.", "The rest of the states lies in shells that aren't named, such as most elements' outer s, or in no orbital, as between the atoms. Most metals' empty p shells aren't projected on, so their neighbours' counts and shares take in part of that weight.", "These states are calculated without spin–orbit coupling, which would split Hf 5d.", "The remaining notes are on the crystal's structure and ground state.", "r²SCAN puts the magnetic metals Cr, Fe and Co too low in energy beside many of their compounds, so one that has been made can seem unstable, most of all where that element is among its competing phases.", "r²SCAN can give a metal moments that are too large, or that the real one lacks, and can choose the wrong order."], "caution": "The crystal's structure or ground state is in some doubt; see the notes after the results.", "structure": {"cell": {"a": 3.147, "c": 15.213}, "sites": [["Hf", "2g", 0, 0, 0.1049], ["Hf", "2g", 0, 0, 0.3142], ["Co", "1c", 0.5, 0.5, 0], ["Co", "2h", 0.5, 0.5, 0.2094], ["Co", "2h", 0.5, 0.5, 0.4129], ["Zn", "1b", 0, 0, 0.5]], "relaxed_in": "r²SCAN", "starting_structure": "a calculated one from the Alexandria database"}, "values": {"filled_shells": {"Hf 5d": {"electrons_per_atom": 3.2, "centre_eV": -2.67, "lower_mark_eV": -4.7, "upper_mark_eV": -0.9}, "Co 3d": {"electrons_per_atom": 7.8, "centre_eV": -2.4, "lower_mark_eV": -3.9, "upper_mark_eV": -1.2}, "Zn 3d": {"electrons_per_atom": 9.9, "centre_eV": -7.42, "lower_mark_eV": -7.6, "upper_mark_eV": -7.0}}, "states_at_the_fermi_level_per_eV_per_atom": 0.48, "mean_states_per_eV_per_atom_in_ranges_from_the_fermi_level": {"−1.5 to 0 eV": 0.75, "−0.3 to 0 eV": 0.35, "0 to 0.3 eV": 0.47, "0 to 1.5 eV": 0.77}, "shares_at_the_fermi_level_percent": {"Hf 5d": 45, "Co 3d": 31, "the rest": 23}, "states_at_the_fermi_level_per_eV_per_atom_of_its_element": {"Hf 5d": 0.54, "Co 3d": 0.3, "Zn 3d": 0.017}}, "ground_state": {"method": "r²SCAN", "program": "our DFT code", "energy_above_hull_meV_per_atom": 17, "magnetic_order": "ferrimagnetic", "kind_of_order_is_decided_in_this_method": false}, "notes_on_the_results": {"notes": ["Within 1.5 eV of the Fermi level the density of states, per eV and atom and averaged over about 0.1 eV, is highest (1.72) at the lower end of that range. Within 1.5 eV of the Fermi level it is lowest (0.32) at −0.20 eV.", "The remaining notes are on the crystal's structure and ground state.", "The magnetic order is undecided, since the lowest states are too close to rank with confidence."]}, "run_times": {"this_property": ["Our DFT code, r²SCAN single point with density of states (10 atoms, 363 k-points, 2,205-point k-mesh for the density of states, spin-polarised): 2.4 min on 16 vCPUs (Intel Xeon)."]}}